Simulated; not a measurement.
{"formula": "Ni2IrPt5", "space_group": "Pbam", "property": "relaxed structure and formation energy", "method": {"name": "r²SCAN", "program": "dft", "known_error": "On magnetic metals in our tests, it missed measured formation enthalpies by 0.08 eV per atom and volumes by 2% on average. Its competing phases and elements may have used any of our builds. Put on one zero, their energies agreed within 0.13 meV per atom in nine of ten, but about one magnetic run in fifty ended in another state."}, "notes": ["A learned potential took the relaxation's first steps, and DFT finished it. No distortion of lower symmetry was looked for, except any that an order of spins or orbitals brings, so the crystal may be unstable against one.", "The values with spin–orbit coupling rest on a further run, with no atom moved and the spins started along c. All the others leave it out.", "The hull is built from a list of measured and predicted phases of these elements, in the same method. Most of those were relaxed by a learned potential and then loosely by DFT, which in a few left the potential's cell as it was.", "In our tests the cohesive energies of 22 transition metals missed by 0.4 eV per atom on average, and a compound carries its elements' errors in proportion.", "The states at the Fermi level are averaged over about 0.1 eV.", "A label such as Pt1 counts that element's sites, in the structure's order.", "The formation energy is relative to ferromagnetic fcc Ni, fcc Ir and fcc Pt.", "Our list of phases has no other structure of this formula, so none was compared.", "r²SCAN can give a metal moments that are too large, or that the real one lacks, and can choose the wrong order."], "values": {"formation_energy_eV_per_atom": -0.046, "energy_above_hull_meV_per_atom": 51, "cohesive_energy_eV_per_atom": 5.65, "band_gap_eV": 0.0, "states_at_fermi_level_per_eV_per_atom": 1.1, "unenhanced_sommerfeld_coefficient_mJ_per_K2_per_mol_of_atoms": 2.59, "density_g_per_cm3": 18.87, "volume_Å3_per_atom": 14.14, "magnetic_order": "antiferromagnetic", "kind_of_order_is_decided_in_this_method": true, "net_moment_μB_per_formula_unit": 0.0, "formation_energy_with_spin_orbit_eV_per_atom": -0.039, "band_gap_with_spin_orbit_eV": 0.0, "states_at_fermi_level_with_spin_orbit_per_eV_per_atom": 1.13, "dimensions_of_bonding": 3, "is_polar": false, "nearest_neighbours_Å": {"Ni–Pt": 2.67, "Ir–Pt": 2.68, "Pt–Pt": 2.71}, "neighbours": {"Ni": "10 Pt at 2.67 to 2.76 Å and 2 Ir at 2.70 Å [cuboctahedron]", "Ir": "8 Pt (2 at 2.68, 4 at 2.69 and 2 at 2.72 Å) and 4 Ni at 2.70 Å [cuboctahedron]", "Pt1": "6 Pt (4 at 2.71 and 2 at 2.75 Å), 4 Ni at 2.71 Å and 2 Ir at 2.72 Å [cuboctahedron]", "Pt2": "4 Ni at 2.67 to 2.76 Å, 2 Ir at 2.69 Å and 6 Pt (4 at 2.71 and 2 at 2.74 Å) [cuboctahedron]", "Pt3": "1 Ir at 2.68 Å, 4 Ni (2 at 2.69 and 2 at 2.75 Å) and 7 Pt at 2.71 to 2.75 Å [cuboctahedron]"}, "shortest_distances_of_other_pairs_Å": {"Ni–Ni": 3.81, "Ir–Ir": 3.83}, "lowest_mixture_of_other_formulas": [{"formula": "NiPt2", "space_group": "I4/mmm", "share_of_atoms": 0.5, "formation_energy_eV_per_atom": -0.125, "structure_is_from": "Alexandria"}, {"formula": "Ni2Pt7", "space_group": "P-31m", "share_of_atoms": 0.375, "formation_energy_eV_per_atom": -0.093, "structure_is_from": "Alexandria"}, {"formula": "Ir", "share_of_atoms": 0.125}], "energy_above_that_mixture_meV_per_atom": 51}, "structure": {"cell": {"a": 5.434, "b": 10.856, "c": 3.835}, "sites": [["Ni", "4g", 0.2489, 0.1237, 0], ["Ir", "2b", 0, 0, 0.5], ["Pt", "2d", 0, 0.5, 0.5], ["Pt", "4g", 0.2479, 0.8775, 0], ["Pt", "4h", 0.0037, 0.2467, 0.5]], "relaxed_in": "r²SCAN", "before_relaxation": {"source": "a calculated one from the Alexandria database", "space_group": "Pbam", "cell": {"a": 5.509, "b": 11.019, "c": 3.825}, "sites": [["Ni", "4g", 0.2481, 0.123, 0], ["Ir", "2b", 0, 0, 0.5], ["Pt", "2d", 0, 0.5, 0.5], ["Pt", "4g", 0.2479, 0.8774, 0], ["Pt", "4h", 0.0036, 0.2468, 0.5]]}}, "run_times": {"relaxation_and_ground_state": ["The learned potential PET-OMat, first guess at the structure, which DFT may not use (16 atoms): 7 s on 4 vCPUs (AMD EPYC).", "r²SCAN single point, 2 runs (16 atoms): 24 s (210 k-points, light settings) and 48 s (48 k-points, spin-polarised) on 4 vCPUs (Intel Xeon).", "r²SCAN single point, 30 runs (spin-polarised): from 10 s (16 atoms, 210 k-points, light settings) to 3.1 min (32 atoms, 96 k-points, light settings) on 16 vCPUs, summing to 33 min.", "r²SCAN relaxation, 9 runs (spin-polarised): from 57 s (16 atoms, 180 k-points, 6 steps) to 4.2 min (32 atoms, 210 k-points, 5 steps) on 16 vCPUs, summing to 21 min.", "r²SCAN single point with band energies (32 atoms, 210 k-points, bands at 126 k-points, spin-polarised): 3.8 min on 16 vCPUs (Intel Xeon).", "r²SCAN single point with density of states (32 atoms, 54 k-points, 432-point k-mesh for the density of states, spin-polarised): 87 s on 16 vCPUs (Intel Xeon).", "r²SCAN+SOC single point with density of states (32 atoms, 54 k-points, 432-point k-mesh for the density of states): 8.8 min on 16 vCPUs (Intel Xeon).", "Together these used 18 vCPU-hours."]}}